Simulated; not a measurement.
{"material": "amorphous Ge₃₀Sb₁₈Te₅₂", "nominal_atomic_percent": {"Ge": 30.0, "Sb": 18.0, "Te": 52.0}, "how_its_cells_were_made": "A learned potential (a NEP) cooled 6 melts of about 100 atoms (starting temperature 1200 K) at 0.7 to 2.1 K/ps, under 0.3 GPa, and another, PET-MAD, annealed them. VASP, in r²SCAN+rVV10 without spin, then relaxed each glass's atoms and volume at 0 K. The melts were cooled under a load, which was chosen to bring six trial glasses near their measured densities. So fast a quench leaves more disorder than a real glass has, and the composition may really crystallise or unmix.", "cell": "Number 4 of 6. One cell's values scatter about the glass's.", "atoms_in_the_cell": {"Ge": 30, "Sb": 18, "Te": 52}, "structure": {"method": "A learned potential's quench, last relaxed in r²SCAN+rVV10 by our DFT code.", "cubic_cell_side_angstrom": 14.657, "positions_angstrom": {"Ge": [[2.97, 5.39, 4.39], [12.76, 2.4, 3.36], [4.82, 8.25, 7.26], [13.04, 9.27, 3.86], [6.31, 4.63, 6.79], [5.08, 12.93, 4.18], [13.38, 6.84, 7.49], [12.34, 5.93, 13.0], [12.06, 12.48, 7.51], [13.61, 13.34, 3.02], [1.54, 8.25, 9.67], [6.23, 4.77, 0.97], [0.15, 12.76, 6.64], [1.25, 14.08, 14.05], [5.5, 1.81, 3.6], [3.18, 11.66, 8.81], [10.02, 4.77, 2.3], [10.3, 1.82, 11.73], [7.73, 6.35, 5.36], [11.83, 11.45, 3.27], [8.62, 13.02, 2.82], [2.61, 4.56, 8.44], [9.15, 2.27, 5.57], [10.5, 7.91, 10.24], [9.46, 2.42, 1.45], [6.98, 9.64, 4.24], [0.26, 3.15, 14.61], [0.69, 9.35, 4.88], [0.31, 6.36, 2.15], [5.03, 7.13, 12.71]], "Sb": [[1.47, 1.6, 5.34], [13.95, 4.83, 10.96], [7.79, 5.24, 10.28], [4.83, 14.26, 11.61], [11.75, 1.27, 9.47], [13.64, 11.38, 11.54], [0.27, 10.31, 0.83], [10.9, 10.54, 11.91], [7.36, 11.32, 10.69], [3.25, 10.43, 12.86], [13.44, 13.62, 9.64], [1.31, 0.78, 9.48], [8.14, 8.32, 0.54], [3.2, 3.13, 12.51], [11.97, 4.48, 8.06], [1.93, 5.31, 0.19], [8.42, 14.13, 13.95], [6.98, 11.26, 6.48]], "Te": [[9.62, 13.04, 11.5], [10.56, 4.43, 11.45], [6.2, 11.32, 2.34], [0.01, 2.15, 12.17], [5.2, 5.96, 8.83], [10.51, 10.42, 9.08], [10.92, 1.03, 14.21], [0.24, 1.05, 1.54], [0.22, 4.76, 4.25], [5.78, 4.46, 12.87], [7.75, 4.13, 3.77], [13.4, 0.45, 5.16], [7.35, 8.9, 7.85], [9.88, 11.9, 5.0], [1.03, 11.97, 4.17], [1.99, 5.76, 11.04], [10.29, 11.44, 1.12], [1.45, 6.91, 7.19], [10.19, 14.51, 7.64], [12.67, 7.62, 1.82], [13.44, 12.65, 14.05], [5.37, 7.66, 0.75], [12.6, 4.2, 0.37], [10.53, 0.7, 3.13], [6.02, 13.12, 9.0], [8.93, 5.67, 14.64], [9.65, 6.29, 8.2], [7.54, 7.77, 11.8], [11.28, 4.03, 5.38], [2.3, 12.79, 11.31], [3.56, 3.95, 2.07], [5.36, 7.44, 4.56], [13.18, 7.73, 10.01], [2.61, 11.99, 0.7], [0.79, 8.88, 13.09], [3.92, 0.85, 14.13], [2.51, 14.21, 7.13], [4.05, 3.31, 5.94], [6.96, 1.75, 1.02], [6.89, 14.6, 5.11], [6.02, 12.05, 13.15], [0.29, 2.9, 7.73], [4.04, 9.35, 10.03], [9.02, 8.25, 3.29], [7.69, 1.26, 11.8], [11.79, 8.38, 6.0], [7.77, 2.81, 8.02], [4.02, 2.21, 9.94], [4.15, 11.05, 5.89], [3.41, 14.62, 3.16], [0.56, 10.68, 8.27], [2.0, 8.37, 2.68]]}}, "density": {"method": "The volume that VASP's r²SCAN+rVV10 gave after the learned potential's quench.", "known_error": "It was about 4% under the measured density in 32 chalcogenide glasses and films.", "g_per_cm3": 5.8}, "thermal_conductivity": {"method": "Calculated by the harmonic theory of Allen and Feldman, in r²SCAN+rVV10 without spin, by our plane-wave PAW DFT code. That relaxed the cell's atoms again at its volume, to 0.003 eV/Å, and found its force constants by perturbation theory, at 300 eV and Γ. They were interpolated to 4×4×4 wavevectors. The long-ranged forces of the Born charges are left out in this cell, where the filled and empty levels at that k-point, which may be a defect's, lie within 0.5 eV, and the levels there are smeared by 0.05 eV. A mode's diffusivity sums its couplings to the others by the heat flux, and we gave that sum's delta function a Gaussian's standard deviation of 0.3 meV, which is four spacings of the lower half of the modes. The modes have Bose–Einstein statistics, and the structure is frozen at every temperature. Anharmonicity, the long free paths of sound waves, any electrons' heat and a film's interfaces are left out.", "known_error": "It usually reads low, and it failed its check on changes. For about 35 chalcogenide glasses and films at room temperature, it gave a median of about 0.75 of the measured value, and 0.6 to 1.15 for eight in ten. Most bulk selenides read about 0.7, as did Ge₂Sb₂Te₅, the best-measured film, while one laboratory's films and two Te-rich glasses mostly read high. It followed the changes among bulk Ge–Ga–Se glasses, but among like tellurides it did worse than assuming none. Other temperatures are unchecked, and many such glasses soften or crystallise below 600 K.", "at_300_k_w_per_m_k": 0.182, "along_x_y_and_z_at_300_k_w_per_m_k": [0.177, 0.19, 0.18], "by_temperature_w_per_m_k": {"100 K": 0.17, "150 K": 0.177, "200 K": 0.18, "250 K": 0.182, "300 K": 0.182, "400 K": 0.183, "500 K": 0.184, "600 K": 0.184}}, "notes_on_the_results": {"remarks": ["5 of the 6 melts showed Bragg peaks at first, and ended amorphous only when cooled again, faster."]}, "run_times": ["r²SCAN+rVV10 relaxation, perturbation theory and Allen–Feldman sums in our DFT code (100 atoms): 998 s on 16 vCPUs (AMD EPYC)."]}